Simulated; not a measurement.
{"formula": "Mg30CoMnO32", "space_group": "P4/mmm", "property": "magnetic ordering temperature, exchange couplings and magnons", "method": {"name": "r²SCAN linear response, with a classical Monte Carlo", "program": "The DFT code and UppASD 6.0.2"}, "notes": ["These values belong to the calculated collinear order, which may well not be the real one, and another order would have others.", "The spins are turned slightly, with all the electrons free to relax, and the energy is mapped on E = −Σ J e·e over pairs of unit vectors, so a positive J favours parallel spins.", "The response leaves out the U with which the crystal was relaxed.", "The Curie–Weiss temperature is much rougher than an ordering temperature, and can have the wrong sign where couplings compete.", "A coupling's neighbours are the number of such pairs that an atom of its first site has, on average.", "The remaining notes are on the crystal's structure and ground state.", "In our tests on oxides, the gap in r²SCAN with a U missed measured ones by 0.5 eV on average, and was about as often too wide as too narrow.", "r²SCAN+U can choose the wrong magnetic order, or give one to a crystal that really has none."], "caution": "The crystal's structure or ground state is in some doubt; see the notes after the results.", "values": {"curie_temperature_K": null, "mean_field_temperature_K": 173, "curie_weiss_temperature_K": -146, "model_keeps_the_order": true, "magnon_bandwidth_meV": 31, "spin_wave_stiffness_meV_Å2": 9.6, "exchange_stiffness_pJ_per_m": 0.01, "mean_spins_with_what_they_induce_μB": {"Co": 2.95, "Mn": 4.95}, "chief_couplings": [{"pair": "Co–Mn", "distance_Å": 4.21, "neighbours": 2, "spins": "opposed", "J_meV": -21.9}, {"pair": "Co–Co", "distance_Å": 8.43, "neighbours": 2, "spins": "parallel", "J_meV": 0.7}, {"pair": "Co–Co", "distance_Å": 8.43, "neighbours": 4, "spins": "parallel", "J_meV": 0.0}, {"pair": "Mn–Mn", "distance_Å": 8.43, "neighbours": 2, "spins": "parallel", "J_meV": 0.44}, {"pair": "Mn–Mn", "distance_Å": 8.43, "neighbours": 4, "spins": "parallel", "J_meV": 0.0}]}, "structure": {"cell": {"a": 8.432, "c": 8.429}, "sites": [["Mg", "1a", 0, 0, 0], ["Mg", "1b", 0, 0, 0.5], ["Mg", "2e", 0, 0.5, 0.5], ["Mg", "2f", 0, 0.5, 0], ["Mg", "4j", 0.2502, 0.2502, 0], ["Mg", "4k", 0.2491, 0.2491, 0.5], ["Mg", "8s", 0.25, 0, 0.2498], ["Mg", "8t", 0.2489, 0.5, 0.2489], ["Co", "1c", 0.5, 0.5, 0], ["Mn", "1d", 0.5, 0.5, 0.5], ["O", "2g", 0, 0, 0.2499], ["O", "2h", 0.5, 0.5, 0.2461], ["O", "4i", 0, 0.5, 0.2494], ["O", "4l", 0.2495, 0, 0], ["O", "4m", 0.2491, 0, 0.5], ["O", "4n", 0.2459, 0.5, 0], ["O", "4o", 0.2436, 0.5, 0.5], ["O", "8r", 0.2504, 0.2504, 0.25]], "relaxed_in": "r²SCAN+U (U = 2.3 eV on Co and 1.7 eV on Mn)", "starting_structure": "a calculated one from the Materials Project"}, "ground_state": {"method": "r²SCAN+U", "program": "dft", "energy_above_hull_meV_per_atom": 4, "magnetic_order": "ferrimagnetic", "kind_of_order_is_decided_in_this_method": false}, "notes_on_the_results": {"notes": ["In this calculation it is an insulator.", "All of one atom's couplings add up to: Co +45.0, Mn +44.6 meV. In such a sum each counts as positive where it favours this order. The model fades them out between 7 and 14 Å, and each sum is of the faded ones, though the chief couplings are given whole. In the model, parallel spins lie 44 meV per spin above this order, with the structure held.", "In the model this order is stable against every small turn, so no spiral, canting or other order lies lower.", "In a classical Monte Carlo (UppASD) it orders at 8.9 K, against 173 K in mean field. Its couplings of over a twentieth of the strongest join the spins only into chains. The Monte Carlo's figure then rests on what little holds the order together, and on the shape of the sample that was simulated, so it isn't given as a value. Whether and where the real crystal orders would also depend on quantum fluctuations and on the anisotropy, which is left out. In a ferrimagnet the Curie–Weiss temperature describes only the susceptibility far above the transition, and says little about the transition itself.", "The magnons are from linear spin-wave theory without anisotropy. Their stiffness is the geometric mean of three principal values that run from 1.0 to 820 meV Å².", "The response is on a k-mesh of 32 points, with a smearing of 0.05 eV.", "With the same couplings, quantum spins that all had one S would have mean-field and Curie–Weiss temperatures (S + 1)/S times as large as these classical ones. But the model's moments differ in size, and if the real spins do too, no such factor holds.", "For Cr, Mn, Fe and Ni, r²SCAN's couplings are usually too strong (judging by Alaei et al., arXiv:2504.15764). Classical spins order too low, which partly hides that in the temperature.", "The remaining notes are on the crystal's structure and ground state.", "The lowest calculated mixture of competing phases rests on the fitted energy of Co, with which that metal's compounds are usually off by 0.1 eV for each of its atoms, and seldom by over 0.3. Alloys and other metal-rich compounds of Co are left out in r²SCAN+U, and one of them might lower the mixture.", "The magnetic order is undecided, since the lowest states are too close to rank with confidence."]}, "run_times": {"this_property": ["r²SCAN single point (64 atoms, 30 k-points, spin-polarised, light settings): 3.4 min on 16 vCPUs (Intel Xeon).", "r²SCAN single point with exchange couplings (64 atoms, 32 k-points, spin-polarised): 4.9 min on 16 vCPUs (Intel Xeon).", "UppASD, classical Heisenberg Monte Carlo temperature scan with the model's ground state and spin waves (2 spins and 38 couplings per cell, supercells of some thousands of spins): 2.5 min on 2 vCPUs (AMD EPYC).", "Together these used 2.3 vCPU-hours."]}}